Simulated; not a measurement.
{"reaction": "[Be(NH2)2]2 → 2 Be(NH2)2", "what": "Splitting the dimer of diamidoberyllium, in the gas", "ligands": {"NH2": "amido"}, "about": "Each species is calculated as one uncharged molecule in vacuum, in its lowest form found, whatever its form in a real solid, liquid or vapour. Molecules are chosen to fill series, and some have never been made.", "series": ["Splitting the dimer of M(NH2)2, in the gas", "Splitting the dimer of BeZ2, in the gas"], "method": {"program": "The DFT code, in Gaussian basis sets, with all electrons and scalar relativity (X2C).", "structures": "Shapes, conformers and spins were searched with the learned potential OrbMol-v2. The lowest few of each spin were then relaxed in PBE0-D3(BJ), which also gave the harmonic vibrations. That used x2c-TZVPPall on C and H, and the energies' basis on other atoms.", "energies": "Single points on those structures, each with a search for lower electronic states, in x2c-TZVPPall (quadruple zeta from K on) with added diffuse functions, and with no counterpoise correction. Open shells are unrestricted, and so is a singlet where that lowers it. Each species has the spin that is lowest in ωB97M-V, which is the main method. ωB97M(2) is a double hybrid.", "CCSD(T)": "On restricted Hartree–Fock orbitals, in x2c-TZVPPall, plus MP2's change on going to x2c-QZVPPall with added diffuse functions. Hf to Hg instead have cc-pwCVTZ-PP and cc-pwCVQZ-PP, with core potentials. The valence is correlated, with any shells just under it, and the rest is frozen. It isn't extrapolated to a complete basis.", "thermal_terms": "An ideal gas at 1 bar, of rigid rotors with PBE0-D3(BJ)'s unscaled harmonic vibrations. The entropy of modes under about 100 cm⁻¹ is damped by Grimme's formula. Only one conformer counts, so entropies and free energies of floppy molecules are rough. All the methods share these terms, and the spin–orbit shift.", "charges_and_bond_orders": "Intrinsic charges and spin populations come from the DFT code's own form of intrinsic atomic orbitals, and bond orders are Wiberg–Mayer indices in similar orbitals.", "spin_orbit_coupling": "Only degenerate radicals' first-order lowering is counted, from their PBE0 orbitals, or for a free atom from the DFT code's built-in PBE atom."}, "check_against_measurements": "This reaction counts as unchecked, as the check had too few cases like it. On 20 measured enthalpies of splitting dimers (halides of Li, Na, K, Al, Ga, In, Sn and Fe, and Al2Me6), ωB97M-V is off by a mean of 5 kJ/mol (3.1%), and passes the marks that were set beforehand.", "check_of_the_search": "Of 139 random reactions that were searched again, with 2.5 times the effort and other random starts, 0 of 263 species and 2 of 32 saddles came out over 4 kJ/mol lower. The largest fall in a barrier was 41 kJ/mol (13%). The reaction enthalpies moved by a mean of 0.1 kJ/mol (0.04%). That leaves out 1 whose repeat hadn't ended.", "products_less_reactants": {"enthalpy_at_298_K_kJ_per_mol": {"ωB97M-V": 198.1, "PBE0-D3(BJ)": 211.7, "r²SCAN-D4": 206.8, "ωB97M(2)": 202.7, "CCSD(T)": 205.4}, "agreement": "The 5 values agree on its sign. They span 14 kJ/mol, or 7% of ωB97M-V's.", "its_parts_kJ_per_mol": {"ωB97M-V electronic energy": 210.2, "spin–orbit shift": 0.0, "PBE0-D3(BJ) zero-point energy": -18.2, "heating to 298 K": 6.1}, "PBE0-D3(BJ)_entropy_at_298_K_J_per_mol_K": 170, "ωB97M-V_Gibbs_energy_at_1_bar_kJ_per_mol": {"298 K": 147, "500 K": 112, "700 K": 76}, "D3(BJ)_dispersion's_part_of_PBE0's_value_kJ_per_mol": 11.5}, "ceilings_on_the_rate": {"method": "A rough ceiling, as no path was searched: the equilibrium constant, times the rate at which the two products would rejoin if every collision of hard spheres 5 Å across did so, and at most kT/h. A barrier to rejoining, a change of spin or the need to line up makes the real rate lower, perhaps by powers of ten. It's the forward rate alone, in the high-pressure limit, so a small molecule at a reactor's pressure can be far slower, and a surface far faster. The rates aren't checked against measurements, and an error of 10 kJ/mol changes one 8-fold at 300 °C. The methods share their entropies, whose error can be tenfold too, and isn't in the spread.", "200 °C": {"log10_of_the_rate_per_s": {"ωB97M-V": -3.2, "PBE0-D3(BJ)": -4.7, "r²SCAN-D4": -4.2, "ωB97M(2)": -3.7, "CCSD(T)": -4.0}, "spread_across_methods_in_powers_of_ten": 1.5, "in_ωB97M-V": {"set_by": "the products' parting", "ΔH_kJ_per_mol": 198, "log10_of_the_prefactor_of_exp(−ΔH/RT)_per_s": 18.7}}, "300 °C": {"log10_of_the_rate_per_s": {"ωB97M-V": 0.6, "PBE0-D3(BJ)": -0.6, "r²SCAN-D4": -0.2, "ωB97M(2)": 0.2, "CCSD(T)": -0.1}, "spread_across_methods_in_powers_of_ten": 1.2, "in_ωB97M-V": {"set_by": "the products' parting", "ΔH_kJ_per_mol": 198, "log10_of_the_prefactor_of_exp(−ΔH/RT)_per_s": 18.6}}, "400 °C": {"log10_of_the_rate_per_s": {"ωB97M-V": 3.3, "PBE0-D3(BJ)": 2.2, "r²SCAN-D4": 2.6, "ωB97M(2)": 2.9, "CCSD(T)": 2.7}, "spread_across_methods_in_powers_of_ten": 1.1, "in_ωB97M-V": {"set_by": "the products' parting", "ΔH_kJ_per_mol": 197, "log10_of_the_prefactor_of_exp(−ΔH/RT)_per_s": 18.6}}}, "species": [{"species": "[Be(NH2)2]2", "name": "diamidoberyllium dimer", "formula": "H8Be2N4", "spin": "singlet", "starts_relaxed": {"by the learned potential": 72, "by DFT, until clearly higher": 1}, "in_PBE0-D3(BJ)": {"bonds_to_the_centre": [{"ligand": "NH2", "count": 2, "distances_Å": {"Be–N": 1.528}, "bond_order": 0.52, "relaxed_force_constant_N_per_m": 396, "ligand's_intrinsic_charge_e": -0.82}, {"ligand": "NH2", "count": 2, "binds": "bridging", "distances_Å": {"Be–N": [1.694, 1.694]}, "sum_of_those_bonds'_orders": 0.58, "ligand's_intrinsic_charge_e": -0.74}], "angles_degrees": {"N–Be–N": [97, 132]}, "distance_between_the_centres_Å": 2.248, "bond_order_between_the_centres": 0.0, "centre's_charge_e": {"intrinsic": 1.56, "Bader": 1.71}, "dipole_moment_D": 0.01, "highest_filled_level_eV": -6.4, "orbital_gap_eV": 5.89, "zero_point_energy_kJ_per_mol": 292.8, "entropy_at_298_K_J_per_mol_K": 359, "strongest_harmonic_infrared_bands_[cm⁻¹,km/mol]": [[434, 289], [775, 262], [936, 348], [1158, 715], [1584, 164]], "atoms_Å": "Be 0.000 0.000 0.000; N -0.689 -0.549 1.249; H -1.426 -0.093 1.759; H -0.474 -1.424 1.696; N 1.718 1.369 -3.072; H 1.510 2.248 -3.514; H 2.462 0.916 -3.576; Be 1.020 0.813 -1.831; N -0.228 1.436 -0.869; H -0.041 2.302 -0.381; H -1.128 1.565 -1.314; N 1.245 -0.625 -0.965; H 2.144 -0.757 -0.522; H 1.055 -1.490 -1.454"}}, {"species": "Be(NH2)2", "name": "diamidoberyllium", "formula": "H4BeN2", "spin": "singlet", "starts_relaxed": {"by the learned potential": 32, "by DFT, until clearly higher": 3}, "in_PBE0-D3(BJ)": {"bonds_to_the_centre": [{"ligand": "NH2", "count": 2, "distances_Å": {"Be–N": 1.507}, "bond_order": 0.53, "relaxed_force_constant_N_per_m": 441, "ligand's_intrinsic_charge_e": -0.79}], "angles_degrees": {"N–Be–N": [180]}, "centre's_charge_e": {"intrinsic": 1.57, "Bader": 1.71}, "dipole_moment_D": 0.0, "highest_filled_level_eV": -7.1, "orbital_gap_eV": 6.68, "zero_point_energy_kJ_per_mol": 137.3, "entropy_at_298_K_J_per_mol_K": 265, "strongest_harmonic_infrared_bands_[cm⁻¹,km/mol]": [[380, 318], [694, 139], [1426, 242], [1581, 231], [3709, 50]], "atoms_Å": "Be 0.000 0.000 0.000; N 0.449 0.116 -1.434; H 1.050 -0.535 -1.909; H 0.195 0.857 -2.065; N -0.449 -0.116 1.434; H -1.278 -0.591 1.747; H 0.034 0.270 2.227"}}], "notes_on_the_results": {"remarks": ["The dimer is bridged by 2 NH2."]}, "run_times": ["search over shapes, conformers and spins, with the learned potential OrbMol-v2, 2 runs (7 to 14 atoms): 39 to 236 s each on 4 vCPUs (AMD EPYC).", "PBE0-D3(BJ) relaxations and vibrations, in the DFT code, 2 runs (7 to 14 atoms): 77 to 133 s each on 4 vCPUs (AMD EPYC).", "single points in four functionals, with PBE0's charges and bond orders, in the DFT code, 2 runs (7 to 14 atoms): 30 to 69 s each on 4 vCPUs (AMD EPYC).", "CCSD(T) in a triple-zeta basis, and MP2 in a quadruple-zeta one, in the DFT code (14 atoms): 51 s on 16 vCPUs (AMD EPYC).", "CCSD(T) in a triple-zeta basis, and MP2 in a quadruple-zeta one, in the DFT code (7 atoms): 16 s on 4 vCPUs (AMD EPYC)."]}